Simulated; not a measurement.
{"formula": "InBr2F", "space_group": "Immm", "property": "spin–orbit splittings at the band edges", "method": {"name": "r²SCAN with spin–orbit coupling", "program": "dft", "known_error": "In our tests on 11 semiconductors with no atom heavier than tellurium, r²SCAN's split-off energies were typically 5% under the measured ones (in Carrier and Wei, arXiv:cond-mat/0403409), while its gaps are usually too narrow, and its spin splittings have had only one test against measurement (Sakano et al., arXiv:1205.3005)."}, "notes": ["The bands, and so the gap, were made self-consistent with spin–orbit coupling, with no atom moved.", "The crystal has an inversion, which with time reversal keeps every level twofold, so no band's spins are split.", "Coordinates of k are in the reciprocal axes of the conventional cell.", "The remaining notes are on the crystal's structure and ground state.", "The gap of a halide in r²SCAN+rVV10 is typically 25 to 35% too narrow, by our tests."], "values": {"r²SCAN_gap_without_the_coupling_eV": 3.05, "r²SCAN_gap_with_the_coupling_eV": 2.95, "valence_top_at": "zone-boundary point k = (0, 0, 1)", "conduction_bottom_at": "Γ", "valence_spin_splitting_meV": 0, "valence_spin_splitting_coefficient_α_eV_Å": 0, "conduction_spin_splitting_meV": 0, "conduction_spin_splitting_coefficient_α_eV_Å": 0}, "structure": {"cell": {"a": 3.812, "b": 4.205, "c": 12.656}, "sites": [["In", "2a", 0, 0, 0], ["Br", "4j", 0.5, 0, 0.1469], ["F", "2d", 0.5, 0, 0.5]], "relaxed_in": "r²SCAN+rVV10", "starting_structure": "a calculated one from the Alexandria database"}, "ground_state": {"method": "r²SCAN+rVV10", "program": "dft", "energy_above_hull_meV_per_atom": 8, "magnetic_order": "none"}, "notes_on_the_results": {"notes": ["Without the coupling, neither edge is a threefold level that lies clear of the other bands, so no split-off energy is given."]}, "run_times": {"this_property": ["r²SCAN single point, 2 runs (4 atoms): 4 s (120 k-points) and 6 s (392 k-points) on 4 vCPUs (AMD EPYC).", "r²SCAN single point with band energies, 3 runs (4 atoms, 120 k-points): from 5 s (bands at 23 k-points) to 6 s (bands at 107 k-points) on 4 vCPUs (AMD EPYC), summing to 16 s.", "r²SCAN+SOC single point with band energies (4 atoms, 120 k-points, with a search for the band edges over many further k-points): 6 s on 16 vCPUs (Intel Xeon).", "Together these used 3.3 vCPU-minutes."]}}